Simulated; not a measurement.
{"formula": "NbFe4P2", "space_group": "P4_2/mnm", "property": "electric field gradients and quadrupole couplings", "method": {"name": "r²SCAN", "program": "dft", "known_error": "In our tests on 74 crystals, none a known magnet or with a U, 83 quadrupole couplings lay typically 10% from the measured ones, but small ones can be far off, and in four salts with nearly degenerate d orbitals Fe's Mössbauer splittings were mostly 1.6 to 3 times too large."}, "notes": ["The gradients are for atoms at rest. Vzz is the tensor's principal value of largest size. A coupling is the size of eQVzz/h, for the isotope's tabulated quadrupole moment Q (Stone, IAEA, INDC(NDS)-0833, 2021).", "The gradients are those of the magnetic state, whose order, uneven filling of the orbitals or slight distortion can give a site a gradient or an asymmetry that the structure's symmetry forbids. Where it makes a site's atoms differ, the largest is given. An NQR line leaves out the hyperfine field of that order, which would split it.", "The remaining notes are on the crystal's structure and ground state.", "r²SCAN puts the magnetic metals Cr, Fe and Co too low in energy beside many of their compounds, so one that has been made can seem unstable, most of all where that element is among its competing phases.", "r²SCAN can give a metal moments that are too large, or that the real one lacks, and can choose the wrong order."], "caution": "Some of these results are doubtful; see the notes after them.", "values": {"sites": {"Nb": {"Vzz_1e21_V_per_m2": 2.14, "asymmetry": 0.74, "Vzz_axis": "along c", "isotope": "93Nb", "quadrupole_coupling_size_MHz": 16.6, "highest_NQR_line_MHz": 2.64}, "Fe": {"Vzz_1e21_V_per_m2": -2.94, "asymmetry": 0.85}, "P": {"Vzz_1e21_V_per_m2": 1.76, "asymmetry": 0.19}}}, "structure": {"cell": {"a": 6.831, "c": 3.637}, "sites": [["Nb", "2a", 0, 0, 0], ["Fe", "8i", 0.1606, 0.5912, 0], ["P", "4f", 0.2879, 0.2879, 0]], "relaxed_in": "r²SCAN", "starting_structure": "a calculated one, made by putting other elements into a structure from the Materials Project or the Crystallography Open Database and relaxing it with the learned potential PET-OMat"}, "ground_state": {"method": "r²SCAN", "program": "dft", "energy_above_hull_meV_per_atom": 73, "magnetic_order": "ferromagnetic"}, "notes_on_the_results": {"notes": ["By Löwdin's projections, Nb's d orbitals hold 4.47 electrons, and dxy + dx²−y² − (dxz + dyz)/2 − dz² is +0.05, with z along the axis of Vzz. These counts move charge from anions to cations, so they compare only between sites with like neighbours, and to about 0.03 electron. A positive imbalance makes Vzz more positive, but uneven p orbitals, which aren't counted, often outweigh it.", "At Fe and P, a coarser mesh of k-points may change the gradient by up to a quarter, or by 0.04 × 10²¹ V/m² where it is small.", "Where the asymmetry is near 1, Vzz's sign and axis say little."]}, "run_times": {"this_property": ["r²SCAN single point with electric field gradients, 2 runs (14 atoms, spin-polarised): 19 s (504 k-points) and 44 s (1,078 k-points) on 16 vCPUs (AMD EPYC).", "r²SCAN single point (14 atoms, 504 k-points, spin-polarised): 44 s on 16 vCPUs (Intel Xeon).", "Together these used 29 vCPU-minutes."]}}